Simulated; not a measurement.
{"formula": "C15H13ClO5", "space_group": "P-1", "property": "refractive index and optical absorption", "method": {"name": "r²SCAN+rVV10 by independent particles, moved to HSE06's gap, without excitons, local fields, phonons or spin–orbit coupling", "program": "dft", "known_error": "In our tests on three crystals of molecules or rare-gas atoms the refractive index was 6 to 9% too high, partly because their relaxed cells are denser than the measured ones."}, "notes": ["Local fields, which are strong in a molecule or a molecular ion, would lower the index most along its bonds, and can halve the birefringence, though they hardly changed a carbonate's.", "The onsets rest on HSE06's gap, which is too narrow in such crystals, and leave out excitons, which lower a real edge and so take back much of that error, or reverse it. In our two tests, that gap lay 0.3 and 0.4 eV above the measured edge of absorption.", "Coordinates of k are in the reciprocal axes of the conventional cell.", "The remaining notes are on the crystal's structure and ground state.", "In a crystal of molecules, the gap in r²SCAN+rVV10 was typically 35 to 45% narrower than by G₀W₀ in our tests."], "caution": "Some of these results are doubtful; see the notes after them.", "values": {"refractive_index_at_long_wavelengths": 1.81, "electronic_permittivity": 3.27, "refractive_index_at_589_nm": 1.9, "refractive_index_at_589_nm_by_polarisation": {"nearly perpendicular to the bc plane": 1.56, "at 24° from b": 1.92, "at 33° from c": 2.17}, "birefringence_at_long_wavelengths": 0.463, "birefringence_at_589_nm": 0.61, "abbe_number": 9.9, "onset_of_direct_absorption_at_1_per_μm_eV": 3.25, "onset_above_band_gap_eV": 0.04, "onset_of_direct_absorption_at_10_per_μm_eV": 3.32, "direct_absorption_at_589_nm_per_μm": 0, "efficiency_of_an_ideal_solar_cell_0.5_μm_thick_by_direct_absorption_percent": 2.3}, "structure": {"cell": {"a": 6.831, "b": 8.988, "c": 10.893, "alpha": 99.4, "beta": 93.83, "gamma": 94.55}, "sites": [["C", "2i", 0.156, 0.3571, 0.4052], ["C", "2i", 0.1711, 0.268, 0.1748], ["C", "2i", 0.1836, 0.2374, 0.2965], ["C", "2i", 0.2004, 0.1593, 0.074], ["C", "2i", 0.2038, 0.2906, 0.7514], ["C", "2i", 0.2264, 0.0927, 0.3141], ["C", "2i", 0.2436, 0.0138, 0.0917], ["C", "2i", 0.2572, 0.9828, 0.2139], ["C", "2i", 0.2708, 0.9009, 0.985], ["C", "2i", 0.291, 0.7474, 0.9648], ["C", "2i", 0.2989, 0.8294, 0.7835], ["C", "2i", 0.2986, 0.8632, 0.6571], ["C", "2i", 0.3097, 0.7009, 0.8356], ["C", "2i", 0.3314, 0.5445, 0.7733], ["C", "2i", 0.3285, 0.7677, 0.4475], ["H", "2i", 0.066, 0.3115, 0.4719], ["H", "2i", 0.0849, 0.451, 0.375], ["H", "2i", 0.0731, 0.2289, 0.7762], ["H", "2i", 0.1353, 0.3791, 0.1591], ["H", "2i", 0.1884, 0.1861, 0.9806], ["H", "2i", 0.2103, 0.2746, 0.6508], ["H", "2i", 0.2367, 0.066, 0.4079], ["H", "2i", 0.1864, 0.8026, 0.4166], ["H", "2i", 0.2985, 0.4027, 0.4543], ["H", "2i", 0.2948, 0.8728, 0.2305], ["H", "2i", 0.3364, 0.2531, 0.7932], ["H", "2i", 0.3587, 0.6611, 0.3928], ["H", "2i", 0.4445, 0.8563, 0.4413], ["O", "2i", 0.188, 0.4482, 0.8008], ["O", "2i", 0.2739, 0.9487, 0.873], ["O", "2i", 0.2761, 0.9876, 0.6311], ["O", "2i", 0.3251, 0.7411, 0.5741], ["O", "2i", 0.4621, 0.5077, 0.7087], ["Cl", "2i", 0.2953, 0.6297, 0.0731]], "relaxed_in": "r²SCAN+rVV10", "starting_structure": "a measured one from the Crystallography Open Database"}, "ground_state": {"method": "r²SCAN+rVV10", "program": "dft", "energy_above_hull_meV_per_atom": 255, "magnetic_order": "none"}, "notes_on_the_results": {"notes": ["Every transition is moved up by 0.67 eV, which makes the least direct gap 3.25 eV, as in HSE06. The band gap in HSE06 is 3.22 eV, and without phonons nothing is absorbed between the two.", "The transition across r²SCAN+rVV10's least direct gap, at the zone-boundary point k = (0, 0.5, −0.5), is forbidden or nearly so: its Kane energy 2|p|²/m is under 0.01 eV. The first transition at that point whose mean Kane energy is 1 eV or more lies 0.30 eV higher. But absorption is strong just above that gap, so the transition across the least direct gap doesn't describe the edge.", "Some polarisation reaches 1 per μm at 3.25 eV, but from 3.89 to 4.16 eV none does, and only at 4.32 eV do they all. The first polarisation lies at 25° from c and the last at 37° from c, 56° apart. In between, the strongest absorption falls back to 0.00 per μm, at 3.96 eV.", "Up to 10 eV, the mean ε₂, smoothed by 0.1 eV, has 7 peaks, of which the lowest in energy and the most prominent are 3.7 at 3.6 eV, 2.6 at 4.3 eV, 3.0 at 6.0 eV and 1.7 at 6.6 eV.", "A weaker band lies below the main absorption, and the onset at 1 per μm may be either's.", "The remaining notes are on the crystal's structure and ground state.", "Its volume ends 10% smaller than in the measured structure from which it began. The calculation leaves out thermal and zero-point expansion."]}, "run_times": {"this_property": ["HSE06 single point with band energies (68 atoms, 18 k-points, bands at 8 k-points): 1.7 min on 32 vCPUs (Intel Xeon).", "r²SCAN+rVV10 single point with independent-particle optics (68 atoms, 36 k-points, 271 bands, k·p interpolation between the k-points): 48 s on 16 vCPUs (AMD EPYC).", "r²SCAN+rVV10 single point with independent-particle optics (68 atoms, 36 k-points, 1 k-point for the optics, 94 empty bands): 77 s on 16 vCPUs (Intel Xeon).", "Together these used 87 vCPU-minutes."]}}